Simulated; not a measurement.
{"formula": "GaN", "space_group": "P6_3mc", "property": "the electronic and static permittivities, Born charges and optical vibrations at Γ", "method": {"name": "the dielectric response, starting from the crystal as relaxed in r²SCAN0", "program": "our DFT code", "run_in": "r²SCAN0", "as_run": ["Our DFT code calculated the response to a field and the vibrations at Γ by perturbation theory in r²SCAN0, for the relaxed crystal."], "by_quantity": ["birefringence: r²SCAN0, of the electrons alone, at long wavelengths; in size", "refractive index: r²SCAN0, of the electrons alone, at long wavelengths"], "in_general": "Perturbation theory gives the electronic permittivity and, except in most magnets, the Born charges. Where it can't take the ground state's functional, another stands in. Harmonic vibrations give the ions' part. Against measurements, r²SCAN's electronic permittivity was typically 5% off (HSE06's 2%), at worst 31% high or 66% low, and the top frequency 3%. Across 120 crystals, r²SCAN's static permittivity was typically 4% off below 20, and 21% above. Our DFT code gives the electrons' response and force constants. A repeat uses VASP. Our own scripts take slopes where runs give only forces or Berry phases, impose symmetry and sum rules, find the modes, and apply Gonze and Lee's formulas."}, "notes": ["Our DFT code calculated the response to a field and the vibrations at Γ by perturbation theory in r²SCAN0, for the relaxed crystal."], "values": {"electronic_permittivity": 4.87, "static_permittivity": 9.1, "refractive_index": 2.206, "birefringence": 0.03, "lowest_optical_vibration_at_Γ_in_cm⁻¹": 149, "highest_vibration_at_Γ_without_the_longitudinal_shift_in_cm⁻¹": 732, "highest_vibration_at_Γ_with_the_longitudinal_shift_in_cm⁻¹": 778}, "structure": {"cell": {"a": 3.166, "c": 5.147}, "sites": [["Ga", "2b", "1/3", "2/3", 0], ["N", "2b", "1/3", "2/3", 0.3772]], "relaxed_in": "r²SCAN0", "starting_structure": "a calculated one from the Materials Project"}, "notes_on_the_results": {"notes": ["Electronic permittivity ε∞, with the ions held: 4.82 in the plane of a and b and 4.95 along c, with a mean of 4.87. Well below the gap and above the vibrations, the mean gives a refractive index of 2.206, and the birefringence is 0.030, with the higher index for a field along c.", "Born charges in e, as means over directions: Ga +2.69, N −2.69. For a shift and a field along c they are +2.77 and −2.77.", "Static permittivity, with the ions free and the cell held: 8.83 in the plane of a and b and 9.78 along c, with a mean of 9.15. Of the 4.28 that the ions add to the mean, 2.67 comes from the vibration at 575 cm⁻¹ (kinetic energy 83% N and 17% Ga) and 1.61 from that at 548 cm⁻¹ (83% N and 17% Ga). The polar vibrations' mean frequency, weighted by what each adds and taken over inverse squares, is 565 cm⁻¹.", "Optical vibrations at Γ, without the longitudinal shift, in cm⁻¹: 149 (×2), 347, 548*, 575* (×2), 587 (×2), 732. Those marked * are infrared-active. The lowest one's kinetic energy is 89% Ga and 11% N, and the highest one's 100% N. With the field that a long polar wave brings, the highest frequency in any direction is 778 cm⁻¹, and that vibration's kinetic energy is 83% N and 17% Ga."]}, "run_times": {"this_calculation": ["Our DFT code, r²SCAN0 DFPT Γ-point phonons with their ground state (4 atoms, 486 k-points): 9.6 min on 16 vCPUs (Intel Xeon).", "Our DFT code, r²SCAN0 single point (4 atoms, 144 k-points): 6 s on 16 vCPUs (Intel Xeon).", "Our DFT code, r²SCAN0 DFPT permittivity and Born charges with their ground state, 2 runs (4 atoms): 27 s (144 k-points) and 94 s (486 k-points) on 16 vCPUs (Intel Xeon).", "Together these used 3.1 vCPU-hours."]}}